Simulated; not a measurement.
{"formula": "TbMgNi", "space_group": "Cmcm", "property": "Bader charges", "method": {"name": "r²SCAN, with Bader's analysis of the density", "program": "our DFT code", "known_error": "In our tests on ten compounds of lanthanides with 4f in the core, our DFT code's charge on the lanthanide was 0.03 to 0.08 e higher than VASP's, and no other element's differed by more."}, "notes": ["A Bader charge is not an oxidation state: in a salt it's usually smaller, and in an alloy it also counts how the atoms share the space.", "Our own script averages the atoms' charges, and gives any maximum of the density on a bond between two like atoms of a non-metal or metalloid to those atoms.", "Electrons between the atoms, as in an electride, count as an atom's unless the density has a maximum there.", "The remaining notes are on the crystal's structure and ground state.", "Tb is calculated as trivalent, with its 4f electrons held in the core, so their moment and levels are left out. Its PAW file is pslibrary's, regenerated with an added f projector that was set by agreement with VASP."], "caution": "The crystal's structure or ground state is in some doubt; see the notes after the results.", "values": {"mean_charges_e": {"Tb": 1.29, "Mg": 0.26, "Ni": -1.54}, "mean_basin_volumes_Å3": {"Tb": 19.3, "Mg": 21.2, "Ni": 22.9}}, "structure": {"cell": {"a": 3.638, "b": 17.719, "c": 3.937}, "sites": [["Tb", "4c", 0, 0.0868, 0.25], ["Mg", "4c", 0, 0.2966, 0.25], ["Ni", "4c", 0, 0.4577, 0.25]], "relaxed_in": "r²SCAN", "starting_structure": "a calculated one from the Materials Project"}, "ground_state": {"method": "r²SCAN", "program": "our DFT code", "energy_above_hull_meV_per_atom": 0, "magnetic_order_without_4f_moments": "none"}, "notes_on_the_results": {"notes": ["The remaining notes are on the crystal's structure and ground state.", "Learned potentials relaxed some other structures of this formula and put them higher, and DFT didn't calculate them, so one may still be lower."]}, "run_times": {"this_property": ["Our DFT code, r²SCAN single point with Bader charges (6 atoms, 720 k-points): 32 s on 4 vCPUs (AMD EPYC)."]}}